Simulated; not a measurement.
{"formula": "Y2Sc3Ge4", "space_group": "Pnma", "property": "relaxed structure and formation energy", "method": {"name": "r²SCAN", "program": "dft", "known_error": "On alloys and other crystals with few anions or none in our tests, it missed measured formation enthalpies by 0.05 eV per atom and volumes by 1.5% on average. Its competing phases and elements may have used any of our builds. Put on one zero, their energies agreed within 0.13 meV per atom in nine of ten, but about one magnetic run in fifty ended in another state."}, "notes": ["A learned potential took the relaxation's first steps, and DFT finished it. No distortion of lower symmetry was looked for, except any that an order of spins or orbitals brings, so the crystal may be unstable against one.", "The hull is built from a list of measured and predicted phases of these elements, in the same method. Most of those were relaxed by a learned potential and then loosely by DFT, which in a few left the potential's cell as it was.", "In our tests the cohesive energies of 22 transition metals missed by 0.4 eV per atom on average, and a compound carries its elements' errors in proportion.", "The states at the Fermi level are averaged over about 0.1 eV.", "A label such as Sc1 counts that element's sites, in the structure's order.", "The formation energy is relative to hcp Y (ferromagnetic in r²SCAN, unlike the real metal; the moments lower that metal by about 40 meV per Y atom), hcp Sc (ferromagnetic in r²SCAN, unlike the real metal; the moments lower that metal by about 40 meV per Sc atom) and diamond Ge."], "values": {"formation_energy_eV_per_atom": -1.009, "energy_above_hull_meV_per_atom": 0, "cohesive_energy_eV_per_atom": 4.99, "band_gap_eV": 0.0, "states_at_fermi_level_per_eV_per_atom": 0.47, "unenhanced_sommerfeld_coefficient_mJ_per_K2_per_mol_of_atoms": 1.1, "density_g_per_cm3": 5.26, "volume_Å3_per_atom": 21.17, "magnetic_order": "none", "dimensions_of_bonding": 3, "is_polar": false, "nearest_neighbours_Å": {"Sc–Ge": 2.72, "Ge–Ge": 2.74, "Y–Ge": 2.91}, "neighbours": {"Y": "7 Ge at 2.91 to 3.21 Å and 4 Sc at 3.45 to 3.59 Å", "Sc1": "6 Ge at 2.80 to 2.93 Å, 4 Sc (2 at 3.25 and 2 at 3.27 Å) and 4 Y (2 at 3.45 and 2 at 3.49 Å)", "Sc2": "6 Ge at 2.72 to 2.88 Å, 3 Sc (1 at 3.25, 1 at 3.27 and 1 at 3.57 Å) and 2 Y at 3.46 and 3.59 Å", "Ge1": "1 Ge at 2.74 Å, 6 Sc at 2.78 to 2.92 Å and 2 Y at 3.15 Å", "Ge2": "1 Ge at 2.74 Å, 4 Sc (3 at 2.88 and 1 at 2.91 Å) and 4 Y (2 at 2.91 and 2 at 3.12 Å)", "Ge3": "4 Sc at 2.72 to 2.93 Å, 4 Y at 2.94 to 3.21 Å and 1 Ge at 3.12 Å"}, "shortest_distances_of_other_pairs_Å": {"Y–Y": 3.79}, "lowest_mixture_of_other_formulas": [{"formula": "Sc5Ge4", "space_group": "Pnma", "share_of_atoms": 0.6, "formation_energy_eV_per_atom": -0.927, "structure_is_from": "the Materials Project"}, {"formula": "Y4Ge3", "space_group": "I-43d", "share_of_atoms": 0.311, "formation_energy_eV_per_atom": -1.013, "structure_is_by_analogy": true}, {"formula": "YGe", "space_group": "Cmcm", "share_of_atoms": 0.089, "formation_energy_eV_per_atom": -0.977, "structure_is_from": "the Materials Project"}], "energy_above_that_mixture_meV_per_atom": -51}, "structure": {"cell": {"a": 7.278, "b": 14.079, "c": 7.439}, "sites": [["Y", "8d", 0.0097, 0.0968, 0.1789], ["Sc", "4c", 0.1895, 0.25, 0.5036], ["Sc", "8d", 0.1464, 0.6232, 0.3358], ["Ge", "4c", 0.0537, 0.25, 0.8732], ["Ge", "4c", 0.317, 0.25, 0.1373], ["Ge", "8d", 0.1927, 0.0427, 0.5429]], "relaxed_in": "r²SCAN", "before_relaxation": {"source": "a guess, made by putting other elements into another crystal's structure, and relaxing or resizing it with learned potentials", "space_group": "Pnma", "cell": {"a": 7.251, "b": 14.109, "c": 7.472}, "sites": [["Y", "8d", 0.0052, 0.0961, 0.1791], ["Sc", "4c", 0.1843, 0.25, 0.5044], ["Sc", "8d", 0.1505, 0.6222, 0.3359], ["Ge", "4c", 0.0497, 0.25, 0.8747], ["Ge", "4c", 0.3125, 0.25, 0.135], ["Ge", "8d", 0.192, 0.0422, 0.5427]]}}, "notes_on_the_results": {"notes": ["Another structure of this formula, one built by analogy with a form of Y₂Zr₃Ge₄, in space group P2_1/c, lies 2 meV per atom below the crystal, which counts as a tie, and has nearly the same volume.", "The relaxed crystal is itself among the listed phases, one built by analogy with a form of Gd₂Sc₃Ge₄.", "No lower state came from starting with parallel or opposed spins."]}, "run_times": {"relaxation_and_ground_state": ["The learned potential PET-MAD, first guess at the structure, which DFT may not use (36 atoms): 11 s on 4 vCPUs (AMD EPYC).", "r²SCAN single point, 12 runs: from 19 s (36 atoms, 48 k-points, light settings) to 2.0 min (72 atoms, 24 k-points, spin-polarised, light settings) on 16 vCPUs (Intel Xeon), summing to 11 min.", "r²SCAN relaxation (36 atoms, 48 k-points, 5 steps): 70 s on 16 vCPUs (Intel Xeon).", "r²SCAN single point with band energies (36 atoms, 64 k-points, bands at 94 k-points): 2.1 min on 16 vCPUs (Intel Xeon).", "Together these used 3.7 vCPU-hours."]}}